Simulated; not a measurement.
{"formula": "CdSc3(BO3)4", "space_group": "R32", "property": "band gap", "method": {"name": "HSE06, without phonons or spin–orbit coupling", "program": "dft", "known_error": "In our tests HSE06 and r²SCAN disagreed on which magnets are half-metals, as on Co₂MnSi and Co₂FeSi, and we have no test of one spin's gap against measurement."}, "notes": ["HSE06 exaggerates a metal's splitting of the spins, and can make a half-metal of one that really has no such gap, or no moments.", "The calculation keeps the crystal's symmetry, so it could miss a gap that needs orbitals or charges to order, or atoms to pair.", "The remaining notes are on the crystal's structure and ground state.", "Without a U, r²SCAN can turn an insulating oxide or halide with moments into a metal.", "r²SCAN can give a metal moments that are too large, or that the real one lacks, and can choose the wrong order."], "caution": "The crystal's structure or ground state is in some doubt; see the notes after the results.", "values": {"band_gap_eV": 0.0, "gap_of_one_spin_eV": 5.6}, "structure": {"cell": {"a": 9.773, "c": 7.887}, "sites": [["Cd", "3a", 0, 0, 0], ["Sc", "9d", 0.5468, 0, 0], ["B", "3b", 0, 0, 0.5], ["B", "9e", 0.4539, 0, 0.5], ["O", "9e", 0.5936, 0, 0.5], ["O", "9e", 0.8599, 0, 0.5], ["O", "18f", 0.0178, 0.2095, 0.1785]], "relaxed_in": "r²SCAN", "starting_structure": "a calculated one from the Alexandria database"}, "ground_state": {"method": "r²SCAN", "program": "dft", "energy_above_hull_meV_per_atom": 62, "band_gap_eV": 0.0, "magnetic_order": "ferromagnetic", "kind_of_order_is_decided_in_this_method": false}, "notes_on_the_results": {"notes": ["It is a half-metal in HSE06: the majority spin has a gap of 5.60 eV, with the Fermi level about 0.6 eV above the gap's lower edge.", "In r²SCAN it is a half-metal too.", "The remaining notes are on the crystal's structure and ground state.", "The magnetic order is undecided, since a rougher run with opposed spins, which are slight within the atomic spheres, ended near or below parallel spins and wasn't followed up.", "The ground state's Fermi level lies about 0.2 eV below a gap of about 4.1 eV, with 1 hole between them for every 20 atoms. A functional without exact exchange, or a high symmetry, can spread out a carrier that the real crystal traps."]}, "run_times": {"this_property": ["HSE06 single point with band energies (20 atoms, 80 k-points, bands at 10 k-points, spin-polarised): 2.8 min on 16 vCPUs (Intel Xeon)."]}}